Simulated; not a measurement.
{"formula": "C11H12BrClN2O2", "space_group": "P-1", "property": "effective masses", "method": {"name": "r²SCAN+rVV10 without spin–orbit coupling or phonons, as the bare bands' conductivity masses, averaged over each edge's carriers at 300 K", "program": "The DFT code and BoltzTraP2 26.3.1"}, "notes": ["A carrier's mass is the harmonic mean over directions.", "The distance to the next band is the least at one k-point, among the states within 0.1 eV of the edge.", "Values are capped at 50 mₑ. A heavier mass is only rough, and the interpolation's noise can make it far too light.", "Coordinates of k are in the reciprocal axes of the conventional cell.", "The remaining notes are on the crystal's structure and ground state.", "In a crystal of molecules, the gap in r²SCAN+rVV10 was typically 35 to 45% narrower than by G₀W₀ in our tests."], "caution": "The crystal's structure or ground state is in some doubt; see the notes after the results.", "structure": {"cell": {"a": 6.58, "b": 7.146, "c": 13.924, "alpha": 99.75, "beta": 98.08, "gamma": 105.44}, "sites": [["C", "2i", 0.011, 0.3775, 0.3349], ["C", "2i", 0.1123, 0.3717, 0.7401], ["C", "2i", 0.169, 0.4889, 0.8476], ["C", "2i", 0.2161, 0.1868, 0.9078], ["C", "2i", 0.2114, 0.3841, 0.927], ["C", "2i", 0.2194, 0.6883, 0.566], ["C", "2i", 0.2588, 0.0957, 0.9855], ["C", "2i", 0.2529, 0.4897, 0.0255], ["C", "2i", 0.2617, 0.5446, 0.611], ["C", "2i", 0.2981, 0.2039, 0.0824], ["C", "2i", 0.2978, 0.4011, 0.1036], ["H", "2i", 0.0494, 0.7332, 0.2724], ["H", "2i", 0.0327, 0.1697, 0.4214], ["H", "2i", 0.1417, 0.376, 0.2966], ["H", "2i", 0.1886, 0.1014, 0.8325], ["H", "2i", 0.2254, 0.2888, 0.7239], ["H", "2i", 0.26, 0.9426, 0.97], ["H", "2i", 0.2525, 0.6434, 0.0401], ["H", "2i", 0.2928, 0.7577, 0.5115], ["H", "2i", 0.2889, -0.0146, 0.4117], ["H", "2i", 0.3344, 0.4863, 0.1795], ["H", "2i", 0.3047, 0.1023, 0.5183], ["H", "2i", 0.3808, 0.4665, 0.6064], ["O", "2i", 0.1717, 0.6624, 0.8649], ["O", "2i", 0.207, 0.0479, 0.4536], ["N", "2i", 0.05, 0.7344, 0.6012], ["N", "2i", 0.1146, 0.5041, 0.6719], ["Br", "2i", 0.3559, 0.0764, 0.1876], ["Cl", "2i", 0.4585, 0.7948, 0.3446]], "relaxed_in": "r²SCAN+rVV10", "starting_structure": "a measured one from the Crystallography Open Database"}, "values": {"electron_mass_mₑ": 5.2, "electron_masses_by_direction_mₑ": {"at 17° from b": 2.3, "at 20° from the normal to the bc plane": 7.2, "normal to the ab plane": "over 50"}, "electron_density_of_states_mass_mₑ": 5.1, "effective_density_of_conduction_states_at_300_K_per_cm3": 2.9e+20, "conduction_bottom_at": "zone-boundary point k = (0.5, 0, −0.5)", "distance_to_the_next_conduction_band_eV": 0.12, "hole_mass_mₑ": 5.0, "hole_masses_by_direction_mₑ": {"along [110]": 1.9, "at 6° from [1−10]": 15, "at 2° from the normal to the ab plane": "over 50"}, "hole_density_of_states_mass_mₑ": 6.0, "effective_density_of_valence_states_at_300_K_per_cm3": 3.7e+20, "valence_top_at": "zone-boundary point k = (0.5, 0, −0.5)", "distance_to_the_next_valence_band_eV": 0.16}, "ground_state": {"method": "r²SCAN+rVV10", "program": "dft", "energy_above_hull_meV_per_atom": 255, "magnetic_order": "none"}, "notes_on_the_results": {"notes": ["Electrons, whose edge lies at the zone-boundary point k = (0.5, 0, −0.5): 2.27 mₑ at 17° from b, 7.25 at 20° from the normal to the bc plane and 3700 normal to the ab plane, with a harmonic mean of 5.18. Their density-of-states mass, with all bands and valleys, is 5.13 mₑ. At the edge's own wavevector, the next band lies 0.21 eV higher. Among the states within 0.1 eV of the edge, that vertical distance falls to about 0.12 eV.", "Holes, whose edge lies at the zone-boundary point k = (0.5, 0, −0.5): 1.90 mₑ along [110], 15.1 at 6° from [1−10] and 240 at 2° from the normal to the ab plane, with a harmonic mean of 5.03. Their density-of-states mass, with all bands and valleys, is 5.97 mₑ. At the edge's own wavevector, the next band lies 0.33 eV lower. Among the states within 0.1 eV of the edge, that vertical distance falls to about 0.16 eV.", "The remaining notes are on the crystal's structure and ground state.", "The crystal's relaxation moved far from the starting structure.", "Its volume ends 6% smaller than in the measured structure from which it began. The calculation leaves out thermal and zero-point expansion."], "on_the_method": {"known_error": "We have no test on crystals of molecules or on bands as narrow as its electrons' and holes', whose masses depend strongly on the functional, and whose real carriers often hop as small polarons."}}, "run_times": {"this_property": ["r²SCAN+rVV10 single point with band energies, 4 runs (58 atoms, 18 k-points): from 25 s (bands at 51 k-points) to 47 s (bands at 271 k-points) on 16 vCPUs, summing to 2.5 min.", "BoltzTraP2, band interpolation and Boltzmann transport (58 atoms, 7 bands, 298 irreducible k-points): 2 s on 4 vCPUs (AMD EPYC).", "Together these used 40 vCPU-minutes."]}}